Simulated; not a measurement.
{"formula": "RuZn5", "space_group": "Immm", "property": "Mössbauer parameters", "of": {"nucleus": "99Ru"}, "method": {"name": "r²SCAN", "program": "dft", "known_error": "In our tests its isomer shifts missed 11 measured ones by 0.06 mm/s on average, of a range of 1.9."}, "notes": ["The parameters are for atoms at rest. Velocities are for the γ ray of 89.4 keV. The coupling is eQVzz, for the excited level's tabulated quadrupole moment Q of +231 mb (Stone, IAEA, INDC(NDS)-0833, 2021).", "The isomer shift is against Ru metal, from the density at the nucleus by a straight line that is fitted to the measured shifts of 11 sites. Four of those are complex ions, which we calculated in salts of our own choice. We haven't compared this nucleus's calculated couplings with measured ones."], "values": {"sites": {"Ru": {"isomer_shift_mm_per_s": -0.66, "quadrupole_coupling_mm_per_s": -0.19, "Vzz_1e21_V_per_m2": -2.47, "asymmetry": 0.55, "Vzz_axis": "along c"}}}, "structure": {"cell": {"a": 4.145, "b": 5.245, "c": 7.488}, "sites": [["Ru", "2a", 0, 0, 0], ["Zn", "2d", 0.5, 0, 0.5], ["Zn", "8l", 0, 0.2534, 0.3355]], "relaxed_in": "r²SCAN", "starting_structure": "a calculated one from the Alexandria database"}, "ground_state": {"method": "r²SCAN", "program": "dft", "energy_above_hull_meV_per_atom": 28, "magnetic_order": "none"}, "notes_on_the_results": {"notes": ["By Löwdin's projections, Ru's d orbitals hold 8.07 electrons, and dxy + dx²−y² − (dxz + dyz)/2 − dz² is −0.06, with z along the axis of Vzz. These counts move charge from anions to cations, so they compare only between sites with like neighbours, and to about 0.03 electron. A positive imbalance makes Vzz more positive, but uneven p orbitals, which aren't counted, often outweigh it."]}, "run_times": {"this_property": ["r²SCAN single point with electric field gradients, 2 runs (6 atoms): 10 s (2,592 k-points) and 16 s (4,800 k-points) on 16 vCPUs (AMD EPYC).", "r²SCAN single point (6 atoms, 1,152 k-points): 19 s on 4 vCPUs (AMD EPYC).", "Together these used 8.2 vCPU-minutes."]}}